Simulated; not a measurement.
{"formula": "MgPtZn2", "space_group": "Pmmn", "property": "Bader charges", "method": {"name": "r²SCAN, with Bader's analysis of the density", "program": "our DFT code", "known_error": "In our tests on over 100 crystals, our DFT code's and VASP's mean charges of an element differed by 0.01 e in the median, and by about 0.3 e at most, in perchlorates, where our DFT code's match a calculation with all the electrons."}, "notes": ["A Bader charge is not an oxidation state: in a salt it's usually smaller, and in an alloy it also counts how the atoms share the space.", "Our own script averages the atoms' charges, and gives any maximum of the density on a bond between two like atoms of a non-metal or metalloid to those atoms.", "Electrons between the atoms, as in an electride, count as an atom's unless the density has a maximum there.", "The values leave out spin–orbit coupling."], "caution": "The crystal's structure or ground state is in some doubt; see the notes after the results.", "structure": {"origin_choice": 2, "cell": {"a": 4.474, "b": 5.53, "c": 4.805}, "sites": [["Mg", "2a", 0.25, 0.25, 0.1413], ["Pt", "2b", 0.25, 0.75, 0.1853], ["Zn", "4e", 0.25, 0.5059, 0.6648]], "relaxed_in": "r²SCAN", "starting_structure": "a calculated one from the Open Quantum Materials Database"}, "values": {"mean_charges_e": {"Mg": 1.62, "Pt": -1.7, "Zn": 0.04}, "mean_basin_volumes_Å3": {"Mg": 5.3, "Pt": 24.9, "Zn": 14.6}}, "ground_state": {"method": "r²SCAN", "program": "our DFT code", "energy_above_hull_meV_per_atom": 22, "magnetic_order": "none"}, "notes_on_the_results": {"notes": ["The remaining notes are on the crystal's structure and ground state.", "Another structure of this formula, one from OQMD in space group I4/mmm, lies 18 meV per atom below the crystal."]}, "run_times": {"this_property": ["Our DFT code, r²SCAN single point with Bader charges (8 atoms, 756 k-points): 51 s on 4 vCPUs (Intel Xeon)."]}}